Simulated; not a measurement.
{"formula": "Na3LiP2O7", "space_group": "C222_1", "property": "infrared spectrum", "method": {"name": "r²SCAN, from the harmonic vibrations at Γ and the Born charges", "program": "dft", "known_error": "In our tests of r²SCAN on 200 measured infrared and Raman lines of 41 crystals, half of the frequencies were within 1.6% and nine in ten within 7%, soft ones worst, but no intensity was compared with a measurement."}, "notes": ["By symmetry, the optical modes are 18A, seen in Raman spectra alone; and 20B1 + 18B2 + 19B3, seen in both Raman and infrared spectra.", "Only a few kinds of bond are examined in naming a mode's motion, so it may also stretch others.", "The lines are at their harmonic, transverse frequencies. Stability away from Γ wasn't calculated. Intensities are areas, averaged over directions and for a mole of the formula as it's written. A relative one has the largest as 100, and is null where symmetry forbids the line. Brackets give the direction of the field that is absorbed. Only the main shares of the kinetic energy are given.", "The remaining notes are on the crystal's structure and ground state.", "The gap in r²SCAN is typically 20 to 30% too narrow, by our tests."], "values": {"infrared_active_lines": 57, "strongest_line_cm-1": 1105, "its_intensity_km_per_mol": 988, "total_intensity_km_per_mol": 6130, "highest_polar_longitudinal_frequency_cm-1": 1199, "lines": [{"frequency_cm-1": 58, "symmetry": "B1 (∥ c)", "relative_intensity": 3, "raman_active": true, "kinetic_energy": "Na 66%, O 25%"}, {"frequency_cm-1": 70, "symmetry": "A", "relative_intensity": null, "raman_active": true, "kinetic_energy": "O 52%, P 28%, Na 15%", "motion": "shifts P₂O₇ groups"}, {"frequency_cm-1": 81, "symmetry": "B3 (∥ a)", "relative_intensity": 0, "raman_active": true, "kinetic_energy": "O 79%, Na 18%", "motion": "bends P₂O₇ groups"}, {"frequency_cm-1": 81, "symmetry": "B1 (∥ c)", "relative_intensity": 0, "raman_active": true, "kinetic_energy": "O 46%, Na 30%, P 21%"}, {"frequency_cm-1": 96, "symmetry": "B2 (∥ b)", "relative_intensity": 7, "raman_active": true, "kinetic_energy": "Na 72%, O 23%"}, {"frequency_cm-1": 120, "symmetry": "B1 (∥ c)", "relative_intensity": 2, "raman_active": true, "kinetic_energy": "O 49%, Na 31%, P 17%", "motion": "turns P₂O₇ groups"}, {"frequency_cm-1": 126, "symmetry": "A", "relative_intensity": null, "raman_active": true, "kinetic_energy": "O 43%, Na 40%, P 17%"}, {"frequency_cm-1": 127, "symmetry": "B3 (∥ a)", "relative_intensity": 0, "raman_active": true, "kinetic_energy": "O 59%, P 33%", "motion": "shifts P₂O₇ groups"}, {"frequency_cm-1": 131, "symmetry": "B1 (∥ c)", "relative_intensity": 0, "raman_active": true, "kinetic_energy": "O 68%, Na 30%"}, {"frequency_cm-1": 143, "symmetry": "B2 (∥ b)", "relative_intensity": 0, "raman_active": true, "kinetic_energy": "O 60%, Na 24%, P 16%"}, {"frequency_cm-1": 144, "symmetry": "B3 (∥ a)", "relative_intensity": 0, "raman_active": true, "kinetic_energy": "Na 77%, O 22%"}, {"frequency_cm-1": 148, "symmetry": "B3 (∥ a)", "relative_intensity": 3, "raman_active": true, "kinetic_energy": "O 56%, Na 21%, P 19%"}, {"frequency_cm-1": 152, "symmetry": "B1 (∥ c)", "relative_intensity": 1, "raman_active": true, "kinetic_energy": "O 57%, Na 38%"}, {"frequency_cm-1": 156, "symmetry": "A", "relative_intensity": null, "raman_active": true, "kinetic_energy": "Na 70%, O 26%"}, {"frequency_cm-1": 158, "symmetry": "B1 (∥ c)", "relative_intensity": 0, "raman_active": true, "kinetic_energy": "O 48%, Na 47%"}, {"frequency_cm-1": 161, "symmetry": "B2 (∥ b)", "relative_intensity": 14, "raman_active": true, "kinetic_energy": "Na 73%, O 22%"}, {"frequency_cm-1": 171, "symmetry": "B2 (∥ b)", "relative_intensity": 1, "raman_active": true, "kinetic_energy": "Na 55%, O 37%"}, {"frequency_cm-1": 182, "symmetry": "B3 (∥ a)", "relative_intensity": 0, "raman_active": true, "kinetic_energy": "O 73%, Na 16%", "motion": "turns P₂O₇ groups"}, {"frequency_cm-1": 183, "symmetry": "A", "relative_intensity": null, "raman_active": true, "kinetic_energy": "O 51%, Na 40%"}, {"frequency_cm-1": 192, "symmetry": "A", "relative_intensity": null, "raman_active": true, "kinetic_energy": "Na 83%, O 16%"}, {"frequency_cm-1": 195, "symmetry": "B2 (∥ b)", "relative_intensity": 1, "raman_active": true, "kinetic_energy": "O 52%, Na 46%"}, {"frequency_cm-1": 197, "symmetry": "B3 (∥ a)", "relative_intensity": 0, "raman_active": true, "kinetic_energy": "Na 67%, O 28%"}, {"frequency_cm-1": 200, "symmetry": "B1 (∥ c)", "relative_intensity": 2, "raman_active": true, "kinetic_energy": "Na 69%, O 26%"}, {"frequency_cm-1": 206, "symmetry": "B2 (∥ b)", "relative_intensity": 0, "raman_active": true, "kinetic_energy": "Na 87%"}, {"frequency_cm-1": 208, "symmetry": "B3 (∥ a)", "relative_intensity": 6, "raman_active": true, "kinetic_energy": "Na 89%"}, {"frequency_cm-1": 209, "symmetry": "A", "relative_intensity": null, "raman_active": true, "kinetic_energy": "Na 76%, O 23%"}, {"frequency_cm-1": 210, "symmetry": "B1 (∥ c)", "relative_intensity": 17, "raman_active": true, "kinetic_energy": "Na 78%, O 16%"}, {"frequency_cm-1": 212, "symmetry": "A", "relative_intensity": null, "raman_active": true, "kinetic_energy": "O 63%, Na 32%"}, {"frequency_cm-1": 221, "symmetry": "B2 (∥ b)", "relative_intensity": 0, "raman_active": true, "kinetic_energy": "Na 75%, O 22%"}, {"frequency_cm-1": 235, "symmetry": "B1 (∥ c)", "relative_intensity": 0, "raman_active": true, "kinetic_energy": "Na 74%, O 18%"}, {"frequency_cm-1": 243, "symmetry": "B3 (∥ a)", "relative_intensity": 16, "raman_active": true, "kinetic_energy": "Na 73%, O 20%"}, {"frequency_cm-1": 251, "symmetry": "A", "relative_intensity": null, "raman_active": true, "kinetic_energy": "O 53%, Na 37%"}, {"frequency_cm-1": 258, "symmetry": "B2 (∥ b)", "relative_intensity": 0, "raman_active": true, "kinetic_energy": "O 61%, Na 30%", "motion": "bends P₂O₇ groups"}, {"frequency_cm-1": 345, "symmetry": "B3 (∥ a)", "relative_intensity": 0, "raman_active": true, "kinetic_energy": "O 86%", "motion": "bends P₂O₇ groups"}, {"frequency_cm-1": 348, "symmetry": "B1 (∥ c)", "relative_intensity": 0, "raman_active": true, "kinetic_energy": "O 64%, Li 28%", "motion": "bends P₂O₇ groups"}, {"frequency_cm-1": 355, "symmetry": "B3 (∥ a)", "relative_intensity": 2, "raman_active": true, "kinetic_energy": "Li 59%, O 36%"}, {"frequency_cm-1": 362, "symmetry": "B1 (∥ c)", "relative_intensity": 0, "raman_active": true, "kinetic_energy": "O 52%, Li 40%"}, {"frequency_cm-1": 362, "symmetry": "A", "relative_intensity": null, "raman_active": true, "kinetic_energy": "O 85%", "motion": "bends P₂O₇ groups"}, {"frequency_cm-1": 376, "symmetry": "B2 (∥ b)", "relative_intensity": 0, "raman_active": true, "kinetic_energy": "O 75%, P 15%", "motion": "bends P₂O₇ groups"}, {"frequency_cm-1": 385, "symmetry": "A", "relative_intensity": null, "raman_active": true, "kinetic_energy": "O 86%", "motion": "bends P₂O₇ groups"}, {"frequency_cm-1": 388, "symmetry": "B2 (∥ b)", "relative_intensity": 0, "raman_active": true, "kinetic_energy": "O 88%", "motion": "bends P₂O₇ groups"}, {"frequency_cm-1": 431, "symmetry": "B2 (∥ b)", "relative_intensity": 31, "raman_active": true, "kinetic_energy": "O 50%, Li 46%"}, {"frequency_cm-1": 437, "symmetry": "A", "relative_intensity": null, "raman_active": true, "kinetic_energy": "Li 49%, O 47%"}, {"frequency_cm-1": 442, "symmetry": "B3 (∥ a)", "relative_intensity": 0, "raman_active": true, "kinetic_energy": "O 74%, Li 21%", "motion": "bends P₂O₇ groups"}, {"frequency_cm-1": 447, "symmetry": "B1 (∥ c)", "relative_intensity": 3, "raman_active": true, "kinetic_energy": "O 77%, Li 16%", "motion": "bends P₂O₇ groups"}, {"frequency_cm-1": 470, "symmetry": "B1 (∥ c)", "relative_intensity": 2, "raman_active": true, "kinetic_energy": "Li 50%, O 37%"}, {"frequency_cm-1": 471, "symmetry": "B3 (∥ a)", "relative_intensity": 17, "raman_active": true, "kinetic_energy": "Li 54%, O 36%"}, {"frequency_cm-1": 488, "symmetry": "A", "relative_intensity": null, "raman_active": true, "kinetic_energy": "O 59%, Li 35%", "motion": "bends P₂O₇ groups"}, {"frequency_cm-1": 490, "symmetry": "B2 (∥ b)", "relative_intensity": 6, "raman_active": true, "kinetic_energy": "O 55%, Li 39%"}, {"frequency_cm-1": 528, "symmetry": "B1 (∥ c)", "relative_intensity": 0, "raman_active": true, "kinetic_energy": "O 54%, P 23%, Li 23%", "motion": "bends P₂O₇ groups"}, {"frequency_cm-1": 535, "symmetry": "B3 (∥ a)", "relative_intensity": 7, "raman_active": true, "kinetic_energy": "O 57%, P 22%, Li 20%", "motion": "bends P₂O₇ groups"}, {"frequency_cm-1": 537, "symmetry": "B2 (∥ b)", "relative_intensity": 0, "raman_active": true, "kinetic_energy": "O 79%, P 19%", "motion": "bends P₂O₇ groups"}, {"frequency_cm-1": 541, "symmetry": "A", "relative_intensity": null, "raman_active": true, "kinetic_energy": "O 78%, P 19%", "motion": "bends P₂O₇ groups"}, {"frequency_cm-1": 558, "symmetry": "B1 (∥ c)", "relative_intensity": 1, "raman_active": true, "kinetic_energy": "O 78%, P 21%", "motion": "bends P₂O₇ groups"}, {"frequency_cm-1": 558, "symmetry": "B3 (∥ a)", "relative_intensity": 20, "raman_active": true, "kinetic_energy": "O 77%, P 22%", "motion": "bends P₂O₇ groups"}, {"frequency_cm-1": 567, "symmetry": "B1 (∥ c)", "relative_intensity": 57, "raman_active": true, "kinetic_energy": "O 47%, Li 27%, P 26%", "motion": "bends P₂O₇ groups"}, {"frequency_cm-1": 616, "symmetry": "A", "relative_intensity": null, "raman_active": true, "kinetic_energy": "O 75%, P 21%", "motion": "bends P₂O₇ groups"}, {"frequency_cm-1": 617, "symmetry": "B2 (∥ b)", "relative_intensity": 0, "raman_active": true, "kinetic_energy": "O 77%, P 20%", "motion": "bends P₂O₇ groups"}, {"frequency_cm-1": 619, "symmetry": "B3 (∥ a)", "relative_intensity": 2, "raman_active": true, "kinetic_energy": "O 62%, Li 22%, P 15%", "motion": "bends P₂O₇ groups"}, {"frequency_cm-1": 732, "symmetry": "A", "relative_intensity": null, "raman_active": true, "kinetic_energy": "O 53%, P 47%", "motion": "stretches P–O symmetrically"}, {"frequency_cm-1": 736, "symmetry": "B2 (∥ b)", "relative_intensity": 13, "raman_active": true, "kinetic_energy": "O 52%, P 48%", "motion": "stretches P–O symmetrically"}, {"frequency_cm-1": 899, "symmetry": "B1 (∥ c)", "relative_intensity": 77, "raman_active": true, "kinetic_energy": "O 80%, P 20%", "motion": "stretches P–O antisymmetrically"}, {"frequency_cm-1": 953, "symmetry": "B3 (∥ a)", "relative_intensity": 45, "raman_active": true, "kinetic_energy": "O 75%, P 24%", "motion": "stretches P–O"}, {"frequency_cm-1": 984, "symmetry": "B1 (∥ c)", "relative_intensity": 2, "raman_active": true, "kinetic_energy": "O 99%", "motion": "stretches P–O"}, {"frequency_cm-1": 987, "symmetry": "B3 (∥ a)", "relative_intensity": 5, "raman_active": true, "kinetic_energy": "O 98%", "motion": "stretches P–O"}, {"frequency_cm-1": 1013, "symmetry": "A", "relative_intensity": null, "raman_active": true, "kinetic_energy": "O 81%, P 19%", "motion": "stretches P–O symmetrically"}, {"frequency_cm-1": 1014, "symmetry": "B2 (∥ b)", "relative_intensity": 9, "raman_active": true, "kinetic_energy": "O 81%, P 19%", "motion": "stretches P–O symmetrically"}, {"frequency_cm-1": 1098, "symmetry": "B1 (∥ c)", "relative_intensity": 10, "raman_active": true, "kinetic_energy": "O 56%, P 43%", "motion": "stretches P–O antisymmetrically"}, {"frequency_cm-1": 1105, "symmetry": "B2 (∥ b)", "relative_intensity": 100, "raman_active": true, "kinetic_energy": "O 54%, P 46%", "motion": "stretches P–O antisymmetrically"}, {"frequency_cm-1": 1107, "symmetry": "B3 (∥ a)", "relative_intensity": 41, "raman_active": true, "kinetic_energy": "O 56%, P 44%", "motion": "stretches P–O antisymmetrically"}, {"frequency_cm-1": 1112, "symmetry": "A", "relative_intensity": null, "raman_active": true, "kinetic_energy": "O 54%, P 46%", "motion": "stretches P–O antisymmetrically"}, {"frequency_cm-1": 1122, "symmetry": "B1 (∥ c)", "relative_intensity": 43, "raman_active": true, "kinetic_energy": "O 56%, P 44%", "motion": "stretches P–O antisymmetrically"}, {"frequency_cm-1": 1138, "symmetry": "A", "relative_intensity": null, "raman_active": true, "kinetic_energy": "O 55%, P 45%", "motion": "stretches P–O antisymmetrically"}, {"frequency_cm-1": 1149, "symmetry": "B3 (∥ a)", "relative_intensity": 42, "raman_active": true, "kinetic_energy": "O 55%, P 45%", "motion": "stretches P–O antisymmetrically"}, {"frequency_cm-1": 1155, "symmetry": "B2 (∥ b)", "relative_intensity": 6, "raman_active": true, "kinetic_energy": "O 56%, P 44%", "motion": "stretches P–O antisymmetrically"}]}, "structure": {"cell": {"a": 5.485, "b": 9.108, "c": 12.2}, "sites": [["Na", "4a", 0.1544, 0, 0], ["Na", "8c", 0.1271, 0.3268, 0.8802], ["Li", "4b", 0, 0.0399, 0.25], ["P", "8c", 0.1419, 0.3326, 0.1481], ["O", "4b", 0, 0.4097, 0.25], ["O", "8c", 0.0429, 0.3254, 0.4442], ["O", "8c", 0.147, 0.0621, 0.6276], ["O", "8c", 0.227, 0.1821, 0.1871]], "relaxed_in": "r²SCAN", "starting_structure": "a calculated one from the Materials Project"}, "ground_state": {"method": "r²SCAN", "program": "dft", "energy_above_hull_meV_per_atom": 0, "magnetic_order": "none"}, "notes_on_the_results": {"notes": ["The Born charges, as means over directions and each element's atoms, are 1.10 for Na, 1.02 for Li, 3.15 for P and −1.52 for O. A line's dipole needn't follow from the mean Born charges, since their principal values run from −3.01 to −0.90 for O."]}, "run_times": {"this_property": ["r²SCAN DFPT Γ-point phonons, permittivity and Born charges with their ground state (26 atoms, 30 k-points, further k-points of its own for the field's response): 64 s on 16 vCPUs (AMD EPYC)."]}}